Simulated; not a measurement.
{"formula": "CuMg(SeO3)2", "space_group": "C2/m", "property": "relaxed structure and formation energy", "method": {"name": "r²SCAN+U (U = 3 eV on Cu)", "program": "dft", "known_error": "On oxides, oxysalts and halides of mono- and divalent Cu in our tests, each left out of the fit of its elements' energies, it missed measured formation enthalpies by 0.02 eV per atom on average. Its competing phases and elements may have used any of our builds. Put on one zero, their energies agreed within 0.13 meV per atom in nine of ten, but about one magnetic run in fifty ended in another state."}, "notes": ["A learned potential took the relaxation's first steps, and DFT finished it. No distortion of lower symmetry was looked for, except any that an order of spins or orbitals brings, so the crystal may be unstable against one.", "The hull is built from a list of measured and predicted phases of these elements, in the same method. Most of those were relaxed by a learned potential and then loosely by DFT, which in a few left the potential's cell as it was.", "The energies of the metals with a U, and of O₂, F₂ and Cl₂, each have a shift that is fitted to measured formation enthalpies.", "A label such as O1 counts that element's sites, in the structure's order.", "Through its 4 O, Cu shares edges with 2 Mg, and corners with 4 Se. Through its 6 O, Mg shares edges with 2 Cu, and corners with 6 Se. Through its 3 O, Se shares corners with 2 Cu and 3 Mg.", "Our list of phases has no other structure of this formula, so none was compared.", "Its gap is called direct or indirect in the zone of the magnetic cell, which is twice as large as the crystal's primitive cell and folds its bands.", "In our tests on ten oxides and oxychlorides of divalent Cu, the gap in r²SCAN with a U missed measured ones by 0.4 eV on average, and was from 1.0 too narrow to 0.4 too wide.", "r²SCAN+U can choose the wrong magnetic order, or give one to a crystal that really has none."], "caution": "Some of these results are doubtful; see the notes after them.", "structure": {"cell": {"a": 8.267, "b": 5.293, "c": 6.215, "beta": 93.52}, "sites": [["Cu", "2a", 0, 0, 0], ["Mg", "2c", 0, 0, 0.5], ["Se", "4i", 0.3449, 0, 0.7924], ["O", "4i", 0.2446, 0, 0.5573], ["O", "8j", 0.0215, 0.2484, 0.2314]], "relaxed_in": "r²SCAN+U (U = 3 eV on Cu)", "before_relaxation": {"source": "a calculated one from the Open Quantum Materials Database", "space_group": "C2/m", "cell": {"a": 7.994, "b": 5.312, "c": 6.227, "beta": 93.01}, "sites": [["Cu", "2a", 0, 0, 0], ["Mg", "2c", 0, 0, 0.5], ["Se", "4i", 0.3456, 0, 0.7893], ["O", "4i", 0.2518, 0, 0.545], ["O", "8j", 0.0116, 0.2475, 0.2292]]}}, "values": {"formation_energy_eV_per_atom": -1.339, "energy_above_hull_meV_per_atom": 41, "band_gap_eV": 2.16, "gap_is_direct": false, "least_direct_gap_eV": 2.19, "density_g_per_cm3": 4.18, "volume_Å3_per_atom": 13.57, "magnetic_order": "antiferromagnetic", "kind_of_order_is_decided_in_this_method": true, "net_moment_μB_per_formula_unit": 0.0, "dimensions_of_bonding": 3, "is_polar": false, "nearest_neighbours_Å": {"Se–O": 1.63, "Cu–O": 1.95, "Mg–O": 2.03}, "neighbours": {"Cu": "4 O at 1.95 Å [CuO₄ square, angles 85 to 95°]", "Mg": "6 O (2 at 2.03 and 4 at 2.14 Å) [MgO₆ octahedron, angles 76 to 104°]", "Se": "3 O (1 at 1.63 and 2 at 1.74 Å) [SeO₃ trigonal pyramid]", "O1": "1 Se at 1.63 Å and 1 Mg at 2.03 Å", "O2": "1 Se at 1.74 Å, 1 Cu at 1.95 Å and 1 Mg at 2.14 Å"}, "shortest_distances_of_other_pairs_Å": {"Cu–Mg": 3.11}, "lowest_mixture_of_other_formulas": [{"formula": "CuSeO3", "space_group": "Pbca", "share_of_atoms": 0.5, "formation_energy_eV_per_atom": -0.882, "structure_is_from": "the Materials Project"}, {"formula": "MgSeO3", "space_group": "C2/c", "share_of_atoms": 0.5, "formation_energy_eV_per_atom": -1.879, "structure_is_by_analogy": true}], "energy_above_that_mixture_meV_per_atom": 41}, "notes_on_the_results": {"notes": ["The formation energy is relative to Cu's fitted energy, hcp Mg, trigonal Se and O₂'s fitted energy.", "Occupations of the d shells' natural orbitals, out of 1 for each spin, with U = 3 eV on Cu: Cu, majority 1.00 × 3, 0.99, 0.98 and minority 1.00 × 3, 0.98, 0.36.", "The electrons with a U may settle in several states, and this is the lowest that a search found in this cell."]}, "run_times": {"relaxation_and_ground_state": ["The learned potential PET-MAD, first guess at the structure, which DFT may not use (10 atoms): 26 s on 4 vCPUs (AMD EPYC).", "r²SCAN+U single point, 13 runs: from 8 s (10 atoms, 75 k-points, spin-polarised) to 18 s (20 atoms, 36 k-points, spin-polarised, light settings) on 4 vCPUs (AMD EPYC), summing to 2.9 min.", "r²SCAN+U single point, 5 runs (spin-polarised): from 10 s (20 atoms, 48 k-points, light settings) to 23 s (20 atoms, 144 k-points) on 16 vCPUs (AMD EPYC), summing to 70 s.", "r²SCAN+U search for the lowest filling of the orbitals, 2 runs (spin-polarised, light settings): 9 s (10 atoms, 18 k-points) and 11 s (20 atoms, 12 k-points) on 4 vCPUs (AMD EPYC).", "r²SCAN+U relaxation (10 atoms, 75 k-points, spin-polarised, 6 steps): 12 s on 16 vCPUs (AMD EPYC).", "r²SCAN+U single point with band energies, 3 runs (20 atoms, 144 k-points, spin-polarised): from 27 s (bands at 30 k-points) to 52 s (bands at 59 k-points) on 16 vCPUs (AMD EPYC), summing to 2.0 min.", "Together these used 69 vCPU-minutes."]}}